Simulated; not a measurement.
{"material": "amorphous SiO₂/largely crystalline HfO₂ with an oxide layer of 75% Tm and 25% Po", "family": "dipole layers between amorphous silica and largely crystalline hafnia", "design": {"dopant": "Po", "codopant": "Tm", "share": 75}, "added_cations_1e14_per_cm2": {"Po": 1.81, "Tm": 5.44}, "method": "Learned potentials made this structure. NEP89 quenched the two films, and PET-MAD relaxed them, and then, with every mass set to 25 u, melted the middle of the stack at 5000 K, held it at 3200 K for 4.5 ps, cooled it to 1400 K in 9 ps and then to 100 K, and relaxed it. r²SCAN in our DFT code at 500 eV (PAW, Γ point, dipole correction) then relaxed it for up to 12 steps, towards 0.12 eV/Å. Atoms tagged 0 stayed where the potentials put them, and those tagged 2 moved as one body. The undoped stacks' and crystalline oxides' values were calculated beforehand in our DFT code, with the same PAW files. A threshold shift is the vacuum step of a blank, which is the same stack with a layer of HfO₂, less this stack's. The learned potential is poor for open 4f shells, so it melted Lu in place of Tm, and only the DFT relaxation tells the two apart. There Tm is trivalent, with its 4f electrons held in the core, so their levels are left out of the gap.", "check_against_measurements": "This method missed its check: for six elements, differences between mean shifts were 0.32 V off, where 0.25 was allowed and predicting no change gives 0.44. That supports a large change's direction, and not its size. The other quantities are unchecked. No measured shift was compared for Po. No measured shift was compared for Tm.", "limits": "There is no silicon channel, gate metal or fixed charge, and the layer was put at the interface by hand. The potentials have no explicit long-range electrostatics. PET-MAD's energies favour large dipoles more than r²SCAN's do, so it probably exaggerates differences between layers. The slab's free faces can set its gap. The melt's height is fixed by an assumed volume for each oxide, which the added thickness mostly repeats.", "note": "This is one small glass. Its step scatters from glass to glass by 0.6 to 1.2 V, depending on the layer, so only the mean of many is a prediction. A state's shares are as our DFT code divides it among the atoms, and another division would give other shares.", "caution": "Some of these results are doubtful; see the notes after them.", "zero_of_the_shifts": "The blank only adds HfO₂ to HfO₂, which should shift nothing, yet its vacuum step lies 0.26 ± 0.05 V from that of the stack with no layer, for an unknown cause. So the zero of these shifts is unsure by about that much, and those from the blank were mostly more negative than the measured ones.", "threshold_shift_of_all_cells_V": {"mean": -0.529, "standard_error": 0.073, "cells": 125, "mean_from_the_stack_with_no_layer": -0.262}, "r2SCAN": {"vacuum_step_hafnia_less_silica_eV": 1.011, "slab_gap_eV": 2.34, "highest_filled_state_shares": {"O": 0.95, "Si": 0.0, "Hf": 0.05, "Po": 0.0, "Tm": 0.0}, "lowest_empty_state_shares": {"O": 0.48, "Si": 0.02, "Hf": 0.04, "Po": 0.44, "Tm": 0.02}, "threshold_shift_V": -2.065, "largest_force_left_eV_per_angstrom": 0.088, "dopants": {"Po": {"effective_coordination_number": 3.61, "oxygen_bond_angstrom": 2.069, "share_of_its_oxygens_on_Si": 0.0, "share_of_its_oxygens_on_Hf": 0.86}, "Tm": {"effective_coordination_number": 5.3, "oxygen_bond_angstrom": 2.224, "share_of_its_oxygens_on_Si": 0.18, "share_of_its_oxygens_on_Hf": 0.82}}, "Si_O_Si_bridges": 44, "oxygens_on_one_Si": 8, "O_O_bonds": 0}, "structure_from_the_learned_potentials": {"cell_angstrom": [10.5, 10.5, 29.0], "elements": "O Si O O O Si Si Si Si O O Si O O Si O O Si O O O Si O O O O O Si Si Si O O O O O Si O Si O Si O O O Si Si O O O Si Si O O Si O Si O O O O O O Si O O Si O O O O O O Si Hf O O Hf O Hf O Hf O O Hf O Hf O O O O O Hf Hf Hf O O Hf O O O Hf O Hf O Hf O O O O Hf Hf Hf Hf O Hf O O O Hf O O O O O Hf O Hf O O O O Hf O O O O Hf O O O O O Hf O O Po Tm O O Tm O O Tm O O O O Tm O O O Po O Tm Tm O", "tags": "000101101000011110101101111000110100010111000001100111101000011001010111222211211122221111112221221122221111221112222112212122111112211121222211111111111111111111111", "positions_angstrom": [[9.705, 2.914, 5.126], [5.353, 4.503, 6.537], [2.316, 9.972, 5.65], [6.052, 4.093, 10.605], [0.91, 6.389, 7.466], [4.849, 4.447, 11.658], [6.847, 9.746, 10.603], [0.956, 6.766, 5.867], [2.816, 6.862, 11.469], [6.154, 0.969, 7.732], [7.594, 1.298, 5.564], [10.492, 2.656, 8.276], [0.578, 3.699, 7.181], [7.688, 8.834, 9.577], [6.552, 5.466, 13.714], [1.843, 6.946, 10.123], [2.378, 10.191, 10.027], [9.18, 1.547, 5.902], [5.436, 10.257, 9.966], [6.654, 5.392, 6.157], [3.768, 3.338, 11.344], [2.912, 9.857, 11.525], [1.204, 1.643, 8.654], [0.718, 9.915, 14.878], [8.873, 6.559, 10.416], [7.243, 5.162, 15.091], [7.558, 5.387, 12.415], [7.882, 5.614, 7.163], [3.874, 9.891, 6.187], [2.011, 6.292, 8.652], [1.946, 6.768, 12.794], [6.346, 6.437, 9.664], [5.508, 2.968, 6.02], [3.61, 8.339, 11.503], [10.183, 0.298, 5.553], [0.75, 9.684, 6.116], [4.953, 0.424, 5.484], [7.739, 7.244, 9.425], [9.308, 1.839, 7.501], [2.928, 3.145, 9.937], [10.266, 10.437, 10.06], [3.929, 1.962, 9.219], [0.666, 5.363, 5.044], [6.073, 1.426, 6.166], [3.725, 6.947, 6.349], [9.153, 5.271, 6.318], [5.13, 4.514, 8.158], [2.444, 4.589, 9.147], [10.497, 3.15, 11.058], [10.303, 4.247, 5.859], [4.221, 5.457, 5.892], [9.854, 3.325, 9.584], [1.065, 0.069, 9.102], [9.446, 9.836, 12.565], [6.298, 4.86, 9.226], [3.804, 10.355, 7.751], [9.813, 1.875, 11.828], [2.442, 7.147, 5.413], [4.506, 8.368, 6.112], [0.769, 9.697, 7.749], [0.193, 8.203, 5.65], [9.006, 5.814, 11.869], [7.785, 0.531, 10.923], [7.91, 7.113, 7.813], [4.909, 0.551, 8.701], [1.683, 9.887, 12.545], [7.689, 4.542, 8.384], [5.421, 4.325, 13.184], [3.37, 6.848, 7.946], [6.475, 8.828, 11.83], [4.025, 0.058, 12.522], [9.362, 0.353, 11.342], [0.878, 6.632, 23.518], [0.87, 2.629, 21.949], [0.878, 5.155, 22.134], [4.376, 1.378, 23.53], [9.827, 5.359, 16.494], [5.104, 8.625, 13.219], [2.628, 5.481, 23.95], [2.439, 10.214, 18.18], [6.331, 6.978, 18.605], [9.666, 6.646, 13.061], [6.125, 4.041, 22.424], [6.128, 0.229, 23.956], [0.874, 1.374, 23.529], [7.874, 10.408, 22.135], [4.283, 4.628, 18.379], [9.451, 9.283, 20.27], [0.966, 3.152, 17.533], [4.712, 6.586, 16.338], [2.668, 0.071, 14.459], [4.314, 6.652, 18.216], [7.876, 6.63, 23.52], [4.373, 7.878, 21.942], [0.876, 10.41, 22.128], [2.89, 6.728, 15.448], [2.625, 2.671, 23.904], [7.871, 2.631, 21.944], [2.568, 0.591, 16.436], [10.361, 7.388, 17.013], [6.128, 7.92, 23.897], [7.875, 1.379, 23.528], [4.377, 10.406, 22.141], [2.626, 4.039, 22.428], [2.659, 3.669, 20.306], [8.685, 8.035, 16.119], [9.594, 3.916, 20.337], [2.318, 6.882, 17.323], [6.126, 9.292, 22.425], [9.625, 9.295, 22.414], [7.811, 8.079, 19.727], [5.508, 10.416, 18.862], [3.799, 1.181, 18.919], [4.377, 6.625, 23.525], [2.62, 7.923, 23.895], [9.618, 2.675, 23.906], [7.872, 7.88, 21.935], [9.541, 3.212, 17.016], [7.876, 9.686, 18.308], [9.627, 5.486, 23.948], [4.375, 5.154, 22.134], [0.83, 7.181, 15.168], [9.626, 7.926, 23.885], [4.469, 3.089, 19.679], [4.373, 2.627, 21.945], [2.625, 9.292, 22.42], [9.486, 0.975, 16.515], [1.106, 0.66, 19.347], [4.155, 1.712, 14.813], [0.609, 9.165, 17.763], [7.812, 3.093, 19.773], [9.627, 0.231, 23.946], [6.126, 5.479, 23.948], [6.097, 9.992, 14.271], [3.404, 8.623, 14.54], [9.776, 10.43, 18.686], [2.621, 0.229, 23.949], [1.514, 1.847, 14.328], [7.876, 5.158, 22.132], [0.878, 7.88, 21.931], [6.123, 2.672, 23.899], [9.624, 4.043, 22.429], [6.292, 1.732, 19.337], [3.826, 8.874, 18.717], [5.912, 1.53, 13.81], [7.592, 6.009, 17.037], [10.064, 4.497, 11.884], [9.258, 1.894, 18.819], [0.366, 8.383, 13.378], [5.7, 6.85, 13.714], [7.917, 4.037, 17.939], [0.832, 2.774, 19.774], [2.262, 4.82, 15.073], [6.131, 4.087, 20.337], [6.217, 9.216, 20.31], [9.902, 3.228, 15.023], [7.49, 9.963, 16.162], [5.655, 10.136, 16.986], [7.332, 1.6, 15.198], [9.061, 6.971, 18.545], [10.034, 1.138, 14.48], [4.093, 5.867, 11.386], [0.165, 5.204, 14.47], [2.468, 2.884, 15.991], [1.546, 2.8, 10.843]]}, "structure_after_r2SCAN": {"cell_angstrom": [10.5, 10.5, 29.0], "elements": "O Si O O O Si Si Si Si O O Si O O Si O O Si O O O Si O O O O O Si Si Si O O O O O Si O Si O Si O O O Si Si O O O Si Si O O Si O Si O O O O O O Si O O Si O O O O O O Si Hf O O Hf O Hf O Hf O O Hf O Hf O O O O O Hf Hf Hf O O Hf O O O Hf O Hf O Hf O O O O Hf Hf Hf Hf O Hf O O O Hf O O O O O Hf O Hf O O O O Hf O O O O Hf O O O O O Hf O O Po Tm O O Tm O O Tm O O O O Tm O O O Po O Tm Tm O", "tags": "000101101000011110101101111000110100010111000001100111101000011001010111222211211122221111112221221122221111221112222112212122111112211121222211111111111111111111111", "positions_angstrom": [[9.705, 2.914, 5.126], [5.353, 4.503, 6.537], [2.316, 9.972, 5.65], [6.055, 4.164, 10.629], [0.91, 6.389, 7.466], [4.837, 4.527, 11.676], [6.854, 9.781, 10.58], [0.956, 6.766, 5.867], [2.758, 6.914, 11.484], [6.154, 0.969, 7.732], [7.594, 1.298, 5.564], [10.492, 2.656, 8.276], [0.578, 3.699, 7.181], [7.667, 8.883, 9.524], [6.503, 5.64, 13.742], [1.827, 6.967, 10.104], [2.354, 10.18, 9.985], [9.18, 1.547, 5.902], [5.426, 10.255, 9.955], [6.654, 5.392, 6.157], [3.796, 3.375, 11.342], [2.885, 9.922, 11.499], [1.204, 1.643, 8.654], [0.763, 10.322, 14.841], [8.848, 6.656, 10.437], [7.167, 5.465, 15.148], [7.55, 5.585, 12.47], [7.882, 5.614, 7.163], [3.874, 9.891, 6.187], [2.011, 6.292, 8.652], [1.851, 6.833, 12.778], [6.331, 6.472, 9.631], [5.508, 2.968, 6.02], [3.548, 8.39, 11.527], [10.183, 0.298, 5.553], [0.75, 9.684, 6.116], [4.953, 0.424, 5.484], [7.726, 7.288, 9.42], [9.308, 1.839, 7.501], [2.943, 3.185, 9.942], [10.235, 10.492, 10.08], [3.922, 1.974, 9.223], [0.666, 5.363, 5.044], [6.073, 1.426, 6.166], [3.725, 6.947, 6.349], [9.153, 5.271, 6.318], [5.13, 4.514, 8.158], [2.462, 4.608, 9.122], [10.484, 3.292, 11.022], [10.303, 4.247, 5.859], [4.221, 5.457, 5.892], [9.866, 3.41, 9.534], [1.032, 0.076, 9.109], [9.377, 10.075, 12.64], [6.298, 4.885, 9.227], [3.804, 10.355, 7.751], [9.765, 2.027, 11.758], [2.442, 7.147, 5.413], [4.506, 8.368, 6.112], [0.769, 9.697, 7.749], [0.193, 8.203, 5.65], [9.012, 5.967, 11.922], [7.756, 0.6, 10.872], [7.91, 7.113, 7.813], [4.909, 0.551, 8.701], [1.656, 10.054, 12.498], [7.689, 4.542, 8.384], [5.448, 4.43, 13.186], [3.37, 6.848, 7.946], [6.492, 8.868, 11.813], [4.042, 0.154, 12.404], [9.326, 0.487, 11.346], [1.053, 7.313, 23.441], [1.044, 3.311, 21.873], [1.053, 5.836, 22.057], [4.551, 2.059, 23.454], [10.007, 5.787, 16.457], [5.084, 8.783, 13.203], [2.802, 6.162, 23.874], [2.565, 10.706, 18.178], [6.512, 7.54, 18.608], [9.706, 6.838, 13.064], [6.3, 4.722, 22.347], [6.303, 0.911, 23.88], [1.049, 2.056, 23.453], [8.049, 11.09, 22.059], [4.491, 5.246, 18.362], [9.601, 9.907, 20.194], [1.138, 3.553, 17.401], [4.909, 7.226, 16.409], [2.686, 0.388, 14.421], [4.515, 7.261, 18.296], [8.051, 7.312, 23.444], [4.547, 8.56, 21.866], [1.051, 11.091, 22.052], [3.068, 7.112, 15.577], [2.8, 3.353, 23.828], [8.046, 3.312, 21.868], [2.727, 0.908, 16.361], [10.526, 7.856, 17.021], [6.303, 8.602, 23.821], [8.05, 2.061, 23.452], [4.552, 11.087, 22.065], [2.801, 4.72, 22.352], [2.823, 4.294, 20.214], [8.893, 8.452, 15.974], [9.767, 4.535, 20.231], [2.464, 7.39, 17.404], [6.3, 9.974, 22.349], [9.8, 9.977, 22.338], [7.982, 8.675, 19.686], [5.647, 11.045, 18.776], [3.921, 1.81, 18.734], [4.551, 7.307, 23.449], [2.794, 8.605, 23.819], [9.793, 3.356, 23.83], [8.046, 8.562, 21.859], [9.687, 3.754, 16.965], [8.091, 10.157, 18.164], [9.802, 6.167, 23.871], [4.55, 5.836, 22.058], [1.018, 7.534, 15.182], [9.801, 8.607, 23.809], [4.637, 3.69, 19.645], [4.547, 3.308, 21.868], [2.799, 9.973, 22.344], [9.552, 1.444, 16.434], [1.255, 1.213, 19.282], [4.272, 1.951, 14.616], [0.757, 9.668, 17.716], [7.978, 3.682, 19.734], [9.802, 0.912, 23.869], [6.301, 6.161, 23.872], [6.125, 10.155, 14.204], [3.431, 8.929, 14.51], [9.927, 10.998, 18.593], [2.796, 0.91, 23.872], [1.636, 2.266, 14.364], [8.05, 5.839, 22.056], [1.053, 8.561, 21.855], [6.298, 3.353, 23.823], [9.799, 4.724, 22.353], [6.434, 2.322, 19.309], [4.012, 9.459, 18.728], [5.963, 1.628, 13.59], [7.692, 6.514, 16.998], [10.051, 4.644, 11.826], [9.416, 2.466, 18.755], [0.304, 8.675, 13.478], [5.543, 6.956, 13.681], [8.052, 4.568, 17.864], [0.999, 3.352, 19.718], [2.531, 5.184, 15.187], [6.312, 4.702, 20.259], [6.426, 9.872, 20.211], [9.932, 3.68, 14.934], [7.657, 10.383, 16.06], [5.857, 10.814, 16.895], [7.524, 1.828, 14.783], [9.2, 7.491, 18.476], [10.127, 1.625, 14.462], [4.032, 5.91, 11.381], [0.473, 5.547, 14.44], [2.752, 3.192, 16.046], [1.536, 2.904, 10.835]]}, "notes_on_the_results": {"known_limit": "Where our DFT code holds a lanthanide's 4f shell in the core, it uses pslibrary's PAW files with an added f projector. That projector was set by agreement with VASP, so a repeat in VASP isn't wholly independent. "}, "run_times": ["melt and quench of 2 cells with the learned potential PET-MAD, 64 runs (165 atoms): 2,279 to 7,648 s each on 4 vCPUs (AMD EPYC, Intel Xeon).", "r²SCAN relaxation in our DFT code, 127 runs (165 atoms): 363 to 1,879 s each on 16 vCPUs (AMD EPYC, Intel Xeon).", "HSE06 single point in our DFT code, 4 runs (165 atoms): 775 to 1,304 s each on 16 vCPUs (AMD EPYC, Intel Xeon)."]}